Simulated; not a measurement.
{"formula": "KEuGeS4", "space_group": "P2_1", "property": "the band gap in LAK, TASK, mTASK or HLE17, semilocal stand-ins for a hybrid", "method": {"name": "a meta-GGA made for gaps, starting from the crystal as relaxed in r²SCAN+rVV10", "program": "VASP 6.6.1", "settings": {"functional": "TASK"}, "run_in": "TASK", "in_general": "Each meta-GGA is self-consistent on the ground state's structure and magnetic order, without spin–orbit coupling. Against measured gaps, our mean signed errors for s–p semiconductors and for insulators over 4.5 eV were: TASK +0.1 and −0.5 eV, mTASK +0.4 and +0.5, LAK −0.2 and −2.4, HLE17 −0.3 and −1.7, and r²SCAN −0.6 and −2.5. All were low for oxides with empty d shells, and TASK averaged −0.7 in oxides and fluorides. VASP gives the levels, and our own scripts find the band edges. Any check in GPAW calls Libxc through a wrapper of our own for LAK and HLE17, and makes some of its PAW files afresh.", "caveats": ["In an insulator, potentials of this kind put the f levels of Eu too near the Fermi level. So a real gap that involves them usually comes out too small, and is often missing where the shell holds electrons.", "The ground state's runs didn't search the filling of the open d or f shell, so a state of lower energy, perhaps with a gap, may have been missed."]}, "notes": ["In an insulator, potentials of this kind put the f levels of Eu too near the Fermi level. So a real gap that involves them usually comes out too small, and is often missing where the shell holds electrons."], "structure": {"cell": {"a": 6.617, "b": 6.665, "c": 8.522, "beta": 107.71}, "sites": [["K", "2a", 0.2359, 0, 0.4363], ["Eu", "2a", 0.2657, 0.9743, 0.9426], ["Ge", "2a", 0.2807, 0.5188, 0.1831], ["S", "2a", 0.0742, 0.5726, 0.9283], ["S", "2a", 0.0844, 0.5243, 0.3478], ["S", "2a", 0.4739, 0.2568, 0.7704], ["S", "2a", 0.4786, 0.246, 0.212]], "relaxed_in": "r²SCAN+rVV10", "starting_structure": "a measured one from the Crystallography Open Database"}, "values": {"band_gap_in_TASK_in_eV": 0, "excess_of_the_least_direct_gap_over_the_band_gap_in_TASK_in_eV": null}, "notes_on_the_results": {"notes": ["Band gap in TASK, by VASP, on the structure and in the magnetic order that r²SCAN+rVV10 gave: none, as the valence and conduction bands overlap, by at least 0.12 eV. It is a half-metal, with a gap of 3.84 eV in the minority spin. It keeps the ground state's symmetry and order of moments, so a gapped state with the orbitals or the charges ordered otherwise would be missed.", "Band gap in r²SCAN+rVV10 itself, by our DFT code in the ground state: none, as the valence and conduction bands overlap, by at least 0.07 eV.", "Moments within atomic spheres in TASK: Eu 6.44 μB (r²SCAN+rVV10 has 6.35)."]}, "run_times": {"this_calculation": ["VASP, TASK ground state and band-edge search, including its r²SCAN start (14 atoms, 72 k-points, spin-polarised): 54 min on 16 vCPUs (Intel Xeon)."]}}